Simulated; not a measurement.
{"formula": "Sc4TiO4Se4", "space_group": "C2/m", "property": "Bader charges", "method": {"name": "r²SCAN, with Bader's analysis of the density", "program": "our DFT code", "known_error": "In our tests on over 100 crystals, our DFT code's and VASP's mean charges of an element differed by 0.01 e in the median, and by about 0.3 e at most, in perchlorates, where our DFT code's match a calculation with all the electrons."}, "notes": ["Sites are numbered by element in the order of the structure's list, and are given only where an element's atoms differ by 0.05 e or more.", "A Bader charge is not an oxidation state: in a salt it's usually smaller, and in an alloy it also counts how the atoms share the space.", "Our own script averages the atoms' charges, and gives any maximum of the density on a bond between two like atoms of a non-metal or metalloid to those atoms."], "caution": "The crystal's structure or ground state is in some doubt; see the notes after the results.", "structure": {"cell": {"a": 14.874, "b": 3.518, "c": 9.244, "beta": 117.34}, "sites": [["Sc", "4i", 0.2201, 0, 0.3354], ["Sc", "4i", 0.4705, 0, 0.6617], ["Ti", "2a", 0, 0, 0], ["O", "4i", 0.0542, 0, 0.2337], ["O", "4i", 0.3157, 0, 0.5876], ["Se", "4i", 0.1167, 0, 0.6348], ["Se", "4i", 0.3694, 0, 0.9836]], "relaxed_in": "r²SCAN", "starting_structure": "a calculated one from the Open Quantum Materials Database"}, "values": {"mean_charges_e": {"Sc": 1.99, "Ti": 1.93, "O": -1.33, "Se": -1.14}, "charges_of_unlike_sites_e": {"Sc1": 2.02, "Sc2": 1.97, "Se1": -1.25, "Se2": -1.04}, "mean_basin_volumes_Å3": {"Sc": 9.6, "Ti": 8.5, "O": 11.5, "Se": 30.5}}, "ground_state": {"method": "r²SCAN", "program": "our DFT code", "energy_above_hull_meV_per_atom": 47, "magnetic_order": "none"}, "notes_on_the_results": {"notes": ["The remaining notes are on the crystal's structure and ground state.", "In r²SCAN, a gap as narrow as this crystal's is often half the real one, or less."]}, "run_times": {"this_property": ["Our DFT code, r²SCAN single point with Bader charges (13 atoms, 192 k-points): 31 s on 4 vCPUs (AMD EPYC)."]}}